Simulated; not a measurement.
{"formula": "CaLa3Ir", "space_group": "P2_1", "property": "plasma frequency and Fermi velocity", "method": {"name": "r²SCAN", "program": "The DFT code and BoltzTraP2 26.3.1", "known_error": "In our tests on 28 metals, its plasma frequencies missed the measured ones by 13% in the median and were mostly too high, most of all in the magnets Fe and FeSn, at 1.7 and 2.6 times the measured."}, "notes": ["BoltzTraP2 interpolated the bands from 2269 irreducible k-points. The sums over the Fermi surface are at 300 K, without spin–orbit coupling. The plasma frequency is Drude's, unscreened. All electrons are taken to have one mean free path λ, which isn't calculated. Correlations that make electrons heavier are left out.", "These are the figures of the magnetic order that is given, and can change much with that order."], "caution": "The crystal's structure or ground state is in some doubt; see the notes after the results.", "structure": {"cell": {"a": 6.366, "b": 7.312, "c": 7.561, "beta": 98.06}, "sites": [["Ca", "2a", 0.0188, 0, 0.1005], ["La", "2a", 0.0773, 0.4615, 0.4144], ["La", "2a", 0.4565, 0.7493, 0.7376], ["La", "2a", 0.478, 0.2485, 0.7493], ["Ir", "2a", 0.3105, 0.0268, 0.4571]], "relaxed_in": "r²SCAN", "starting_structure": "a calculated one from the Alexandria database"}, "values": {"plasma_frequency_eV": 1.53, "rms_fermi_velocity_1e5_m_per_s": 1.88, "resistivity_times_mean_free_path_1e-16_ohm_m2": 42.7, "lowest_plasma_frequency_eV": 1.29, "highest_plasma_frequency_eV": 1.73, "resistivity_times_mean_free_path_along_best_axis_1e-16_ohm_m2": 35.5, "resistivity_times_mean_free_path_along_worst_axis_1e-16_ohm_m2": 54.9}, "ground_state": {"method": "r²SCAN", "program": "dft", "energy_above_hull_meV_per_atom": 40, "magnetic_order": "antiferromagnetic"}, "notes_on_the_results": {"notes": ["The plasma frequency is 1.73 eV along b, 1.53 at 13° from c and 1.29 at 13° from the normal to the bc plane, with a root mean square of 1.53. On their own k-mesh, these sums have 0.87 states per eV and atom at the Fermi level.", "The resistivity times λ is 35.5 × 10⁻¹⁶ Ω m² along b, 41.9 at 14° from c and 54.9 at 14° from the normal to the bc plane, with a harmonic mean of 42.7.", "The remaining notes are on the crystal's structure and ground state.", "Only some starts reach its moments, and DFT often gives such a metal moments that the real one lacks, so this one's may not be real."]}, "run_times": {"this_property": ["r²SCAN single point with band energies, 10 runs (10 atoms, 280 k-points, spin-polarised): from 4.0 min (bands at 756 k-points) to 9.2 min (bands at 757 k-points) on 16 vCPUs, summing to 72 min.", "BoltzTraP2, band interpolation and Boltzmann transport, 4 runs (10 atoms, 16 bands): from 4 s (114 irreducible k-points) to 23 s (2,269 irreducible k-points) on 4 vCPUs (AMD EPYC), summing to 37 s.", "Together these used 19 vCPU-hours."]}}